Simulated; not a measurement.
{"formula": "Y3AlO6", "space_group": "R-3", "property": "refractive index and optical absorption", "method": {"name": "r²SCAN by independent particles, moved to HSE06's gap, without excitons, local fields, phonons or spin–orbit coupling", "program": "dft", "known_error": "In our tests on 54 crystals with direct gaps over 1.2 eV, it missed the refractive index measured below the gap by 3% on average, while Abbe numbers were about a quarter too high, and absorption near the edge was often only half the measured."}, "notes": ["The onsets share the error of HSE06's gap. In our tests on 19 crystals other than halides to which it gave over 6 eV, HSE06 missed the measured gap, mostly an edge of absorption, by 0.65 eV on average, and was usually too narrow.", "Coordinates of k are in the reciprocal axes of the conventional cell.", "The remaining notes are on the crystal's structure and ground state.", "The gap in r²SCAN is typically 20 to 30% too narrow, by our tests."], "structure": {"cell": {"a": 9.245, "c": 10.577}, "sites": [["Y", "18f", 0.0419, 0.2681, 0.2024], ["Al", "3a", 0, 0, 0], ["Al", "3b", 0, 0, 0.5], ["O", "18f", 0.0273, 0.1809, 0.8911], ["O", "18f", 0.0284, 0.1955, 0.4033]], "relaxed_in": "r²SCAN", "starting_structure": "a calculated one from the Materials Project"}, "values": {"refractive_index_at_long_wavelengths": 1.87, "electronic_permittivity": 3.48, "refractive_index_at_589_nm": 1.89, "birefringence_at_long_wavelengths": 0.006, "birefringence_at_589_nm": 0.006, "abbe_number": 51, "onset_of_direct_absorption_at_1_per_μm_eV": 6.64, "onset_above_band_gap_eV": 0.27, "onset_of_direct_absorption_at_10_per_μm_eV": 6.78, "direct_absorption_at_589_nm_per_μm": 0, "efficiency_of_an_ideal_solar_cell_0.5_μm_thick_by_direct_absorption_percent": 0.0}, "ground_state": {"method": "r²SCAN", "program": "dft", "energy_above_hull_meV_per_atom": 59, "magnetic_order": "none"}, "notes_on_the_results": {"notes": ["Every transition is moved up by 1.10 eV, which makes the least direct gap 6.37 eV, as in HSE06. That is also its band gap.", "The transition across r²SCAN's least direct gap, at the zone-boundary point k = (0.5, 0.5, 0), is forbidden or nearly so: its Kane energy 2|p|²/m is under 0.01 eV. The first transition at that point whose mean Kane energy is 1 eV or more lies 1.05 eV higher.", "The polarisations' onsets lie close together: their spread, from where one reaches 1 per μm to where all do, is 0.05 eV.", "Up to 13 eV, the mean ε₂, smoothed, has peaks of 5.3 at 9.8 eV and 5.7 at 11.5 eV.", "The remaining notes are on the crystal's structure and ground state.", "Another structure of this formula, one from the Materials Project in space group Cmc2_1, lies 43 meV per atom below the crystal."]}, "run_times": {"this_property": ["HSE06 single point with band energies, 2 runs (20 atoms, 3×3×3 k-mesh): 23 s (bands at 2 k-points) and 39 s (bands at 1 k-point) on 16 vCPUs.", "r²SCAN single point with independent-particle optics, 2 runs (20 atoms, 81 k-points): 17 s (1 k-point for the optics, 67 empty bands) and 4.9 min (88 empty bands) on 4 vCPUs (AMD EPYC).", "Together these used 37 vCPU-minutes."]}}